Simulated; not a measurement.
{"material": "amorphous SiO₂/largely crystalline HfO₂ with an oxide layer of 50% Nb and 50% Ta", "family": "dipole layers between amorphous silica and largely crystalline hafnia", "design": {"dopant": "Nb", "codopant": "Ta", "share": 50}, "added_cations_1e14_per_cm2": {"Nb": 3.63, "Ta": 3.63}, "method": "Learned potentials made this structure. NEP89 quenched the two films, and PET-MAD relaxed them, and then, with every mass set to 25 u, melted the middle of the stack at 5000 K, held it at 3200 K for 4.5 ps, cooled it to 1400 K in 9 ps and then to 100 K, and relaxed it. r²SCAN at 500 eV (PAW, Γ point, dipole correction) then relaxed it for up to 12 steps, towards 0.12 eV/Å. Atoms tagged 0 stayed where the potentials put them, and those tagged 2 moved as one body. The undoped stacks' and crystalline oxides' values were calculated beforehand in the DFT code, with the same PAW files. A threshold shift is the vacuum step of a blank, which is the same stack with a layer of HfO₂, less this stack's.", "check_against_measurements": "This method missed its check: for six elements, differences between mean shifts were 0.32 V off, where 0.25 was allowed and predicting no change gives 0.44. That supports a large change's direction, and not its size. The other quantities are unchecked. No measured shift was compared for Nb.", "limits": "There is no silicon channel, gate metal or fixed charge, and the layer was put at the interface by hand. The potentials have no explicit long-range electrostatics. PET-MAD's energies favour large dipoles more than r²SCAN's do, so it probably exaggerates differences between layers. The slab's free faces can set its gap. The melt's height is fixed by an assumed volume for each oxide, which the added thickness mostly repeats.", "note": "This is one small glass. Its step scatters from glass to glass by 0.6 to 1.2 V, depending on the layer, so only the mean of many is a prediction. A state's shares are as the DFT code divides it among the atoms, and another division would give other shares.", "zero_of_the_shifts": "The blank only adds HfO₂ to HfO₂, which should shift nothing, yet its vacuum step lies 0.26 ± 0.05 V from that of the stack with no layer, for an unknown cause. So the zero of these shifts is unsure by about that much, and those from the blank were mostly more negative than the measured ones. This layer's mean shift is negative from the blank and positive from the stack with no layer, so the calculation doesn't show which way it moves a threshold.", "threshold_shift_of_all_cells_V": {"mean": -0.201, "standard_error": 0.067, "cells": 128, "mean_from_the_stack_with_no_layer": 0.063}, "r2SCAN": {"vacuum_step_hafnia_less_silica_eV": -0.975, "slab_gap_eV": 3.666, "highest_filled_state_shares": {"Si": 0.0, "O": 0.95, "Hf": 0.05, "Nb": 0.0, "Ta": 0.0}, "lowest_empty_state_shares": {"Si": 0.01, "O": 0.36, "Hf": 0.02, "Nb": 0.34, "Ta": 0.28}, "threshold_shift_V": 0.354, "largest_force_left_eV_per_angstrom": 0.106, "dopants": {"Nb": {"effective_coordination_number": 4.55, "oxygen_bond_angstrom": 1.91, "share_of_its_oxygens_on_Si": 0.43, "share_of_its_oxygens_on_Hf": 0.14}, "Ta": {"effective_coordination_number": 5.38, "oxygen_bond_angstrom": 1.966, "share_of_its_oxygens_on_Si": 0.25, "share_of_its_oxygens_on_Hf": 0.3}}, "Si_O_Si_bridges": 43, "oxygens_on_one_Si": 12, "O_O_bonds": 0}, "structure_from_the_learned_potentials": {"cell_angstrom": [10.5, 10.5, 30.0], "elements": "Si O O Si Si O O O O Si O O O Si O Si O Si O O O O Si O Si Si Si Si O O Si O O O Si Si Si Si O O O O Si O O O Si O O O O O O O O Si O O O O O O O O O Si O Si O Si O Si O O O Hf O O Hf O Hf Hf Hf O O Hf Hf O Hf O O O Hf O Hf O O O O O Hf Hf O O Hf O Hf O O O O O O Hf Hf O O Hf O O O O O Hf O Hf O O O Hf O Hf O O O Hf Hf O O Hf O O O O Nb Ta Ta O Ta O O O Nb O O O O Nb Ta O O O O O O Nb O O O O O O", "tags": "0111101011101010110111000111001100110100100001010011111111011110001000012122112121212112222112111121222122111121111221221211222222122112121121211111111111111111111111111111", "positions_angstrom": [[6.169, 8.598, 8.556], [0.159, 10.42, 11.954], [10.0, 3.183, 9.816], [9.484, 10.058, 10.906], [8.85, 5.716, 16.098], [3.147, 6.063, 6.796], [4.044, 6.184, 10.482], [7.966, 6.501, 6.053], [5.384, 8.28, 9.923], [7.886, 7.898, 11.976], [0.163, 9.407, 15.509], [3.481, 0.656, 8.216], [6.186, 3.886, 13.533], [1.668, 5.991, 7.486], [6.399, 7.257, 12.042], [1.436, 3.488, 6.187], [2.778, 0.703, 11.536], [1.379, 0.932, 12.334], [7.749, 8.847, 8.747], [0.839, 4.031, 14.654], [5.054, 1.192, 10.253], [1.916, 6.666, 11.86], [9.06, 3.06, 6.533], [9.16, 4.525, 7.177], [2.323, 1.757, 8.404], [0.445, 3.698, 11.038], [4.571, 3.871, 13.384], [2.386, 6.028, 10.412], [2.502, 4.258, 5.174], [5.231, 5.897, 5.396], [8.91, 7.905, 9.409], [10.203, 4.598, 12.173], [0.892, 1.212, 8.925], [1.892, 6.64, 8.966], [4.997, 7.375, 11.186], [0.727, 3.642, 16.254], [6.396, 6.218, 6.54], [3.116, 6.712, 12.968], [6.425, 4.864, 7.477], [9.197, 1.808, 7.566], [6.234, 1.651, 14.974], [5.918, 7.503, 7.396], [6.14, 3.351, 6.9], [2.119, 2.193, 6.851], [5.834, 2.175, 7.97], [2.977, 2.605, 9.662], [3.899, 4.96, 5.824], [4.051, 7.922, 12.392], [10.445, 3.09, 5.592], [4.702, 3.563, 6.151], [9.146, 5.431, 14.441], [9.039, 2.924, 13.859], [1.668, 4.587, 10.47], [9.929, 4.48, 16.836], [3.958, 5.326, 13.036], [3.748, 1.88, 10.944], [4.123, 2.881, 12.163], [8.987, 0.819, 10.034], [7.493, 2.953, 6.018], [0.94, 2.429, 11.915], [8.546, 7.074, 10.757], [10.073, 8.942, 9.86], [1.64, 0.786, 13.92], [9.209, 6.753, 8.384], [0.376, 6.528, 6.566], [5.028, 0.92, 8.634], [8.106, 9.482, 11.572], [9.854, 1.72, 9.049], [5.696, 10.062, 8.134], [9.309, 6.097, 6.936], [1.32, 4.409, 7.547], [10.002, 4.279, 13.74], [7.28, 10.15, 23.008], [5.518, 8.761, 21.143], [2.026, 2.415, 24.774], [5.53, 3.786, 23.298], [8.861, 6.205, 20.553], [7.714, 9.993, 15.27], [3.782, 6.37, 24.401], [1.976, 8.738, 21.129], [2.03, 3.785, 23.301], [5.461, 10.026, 19.463], [9.029, 9.036, 23.301], [5.481, 3.498, 21.083], [5.533, 5.224, 24.825], [7.297, 2.276, 20.612], [0.228, 7.254, 20.727], [7.279, 7.624, 22.817], [0.282, 6.371, 24.401], [0.277, 7.623, 22.817], [9.03, 7.666, 24.774], [5.615, 1.012, 20.852], [2.072, 10.065, 19.543], [5.532, 10.474, 24.824], [2.002, 4.737, 19.472], [0.554, 2.01, 16.266], [1.96, 6.195, 21.012], [0.249, 8.59, 19.172], [2.027, 7.664, 24.776], [2.038, 1.016, 20.983], [2.029, 9.035, 23.302], [7.282, 6.371, 24.4], [3.775, 7.623, 22.818], [7.37, 0.798, 18.945], [0.28, 1.122, 24.399], [0.28, 10.149, 23.011], [0.229, 2.109, 20.72], [7.325, 8.704, 19.317], [4.024, 3.492, 14.894], [3.653, 5.917, 19.217], [0.276, 2.373, 22.815], [3.709, 3.371, 19.084], [2.724, 6.999, 14.497], [9.194, 4.734, 19.095], [7.134, 7.294, 20.776], [9.03, 10.474, 24.824], [3.774, 2.373, 22.815], [5.381, 4.78, 19.375], [0.282, 4.9, 23.011], [2.031, 10.473, 24.825], [2.053, 3.526, 21.132], [5.527, 2.416, 24.77], [5.48, 6.141, 21.052], [3.728, 7.32, 20.705], [2.033, 5.223, 24.826], [3.78, 1.122, 24.399], [9.027, 2.416, 24.77], [3.78, 4.899, 23.011], [5.528, 7.666, 24.772], [9.03, 3.787, 23.299], [9.059, 3.528, 21.088], [7.281, 1.122, 24.397], [3.779, 10.149, 23.011], [3.784, 8.711, 19.225], [5.052, 4.634, 17.298], [5.53, 9.037, 23.3], [3.801, 2.096, 20.695], [7.276, 2.375, 22.814], [3.088, 1.471, 16.462], [8.988, 10.061, 19.566], [9.031, 5.224, 24.824], [9.082, 8.752, 21.169], [7.281, 4.902, 23.009], [7.702, 7.192, 15.714], [7.443, 3.16, 14.838], [6.763, 0.892, 16.647], [6.967, 7.735, 17.486], [6.101, 9.619, 17.414], [1.69, 0.54, 15.814], [0.3, 3.425, 19.181], [8.724, 7.912, 13.364], [8.896, 8.883, 17.377], [8.887, 8.651, 15.083], [2.103, 4.045, 17.083], [6.305, 6.599, 18.839], [8.432, 6.174, 17.72], [7.294, 3.831, 19.207], [3.48, 7.816, 16.034], [0.367, 8.295, 17.242], [5.235, 7.41, 16.529], [3.76, 0.662, 19.196], [5.415, 1.995, 17.383], [3.246, 9.516, 15.561], [8.91, 1.005, 20.981], [2.082, 7.368, 17.198], [4.0, 3.253, 16.782], [1.51, 9.924, 17.462], [10.106, 7.01, 16.019], [7.499, 4.58, 15.999], [8.182, 2.038, 16.489], [0.219, 0.605, 19.309], [0.404, 5.984, 19.054]]}, "structure_after_r2SCAN": {"cell_angstrom": [10.5, 10.5, 30.0], "elements": "Si O O Si Si O O O O Si O O O Si O Si O Si O O O O Si O Si Si Si Si O O Si O O O Si Si Si Si O O O O Si O O O Si O O O O O O O O Si O O O O O O O O O Si O Si O Si O Si O O O Hf O O Hf O Hf Hf Hf O O Hf Hf O Hf O O O Hf O Hf O O O O O Hf Hf O O Hf O Hf O O O O O O Hf Hf O O Hf O O O O O Hf O Hf O O O Hf O Hf O O O Hf Hf O O Hf O O O O Nb Ta Ta O Ta O O O Nb O O O O Nb Ta O O O O O O Nb O O O O O O", "tags": "0111101011101010110111000111001100110100100001010011111111011110001000012122112121212112222112111121222122111121111221221211222222122112121121211111111111111111111111111111", "positions_angstrom": [[6.169, 8.598, 8.556], [0.065, 10.432, 11.949], [9.933, 3.178, 9.805], [9.417, 10.03, 10.899], [8.221, 5.728, 16.051], [3.147, 6.063, 6.796], [3.942, 6.133, 10.518], [7.966, 6.501, 6.053], [5.33, 8.234, 9.886], [7.748, 7.846, 11.924], [-0.414, 9.412, 15.459], [3.481, 0.656, 8.216], [5.804, 4.033, 13.554], [1.668, 5.991, 7.486], [6.272, 7.195, 11.998], [1.436, 3.488, 6.187], [2.642, 0.748, 11.552], [1.24, 0.976, 12.353], [7.749, 8.847, 8.747], [0.312, 4.118, 14.65], [4.966, 1.208, 10.262], [1.746, 6.825, 11.752], [9.06, 3.06, 6.533], [9.16, 4.525, 7.177], [2.323, 1.757, 8.404], [0.279, 3.73, 11.08], [4.202, 3.924, 13.392], [2.279, 6.034, 10.424], [2.502, 4.258, 5.174], [5.231, 5.897, 5.396], [8.882, 7.881, 9.416], [9.888, 4.59, 12.142], [0.892, 1.212, 8.925], [1.892, 6.64, 8.966], [4.882, 7.35, 11.156], [0.137, 3.684, 16.228], [6.396, 6.218, 6.54], [2.878, 6.835, 12.924], [6.425, 4.864, 7.477], [9.197, 1.808, 7.566], [5.805, 1.743, 14.817], [5.918, 7.503, 7.396], [6.14, 3.351, 6.9], [2.119, 2.193, 6.851], [5.834, 2.175, 7.97], [2.923, 2.647, 9.641], [3.899, 4.96, 5.824], [3.942, 7.937, 12.354], [10.445, 3.09, 5.592], [4.702, 3.563, 6.151], [8.458, 5.224, 14.392], [8.618, 2.84, 13.744], [1.524, 4.618, 10.559], [9.322, 4.503, 16.789], [3.548, 5.371, 13.089], [3.641, 1.897, 10.937], [3.91, 2.949, 12.126], [8.972, 0.778, 9.989], [7.493, 2.953, 6.018], [0.789, 2.477, 11.966], [8.433, 7.027, 10.72], [10.045, 8.887, 9.91], [1.388, 0.823, 13.952], [9.209, 6.753, 8.384], [0.376, 6.528, 6.566], [5.028, 0.92, 8.634], [8.032, 9.434, 11.546], [9.854, 1.72, 9.049], [5.696, 10.062, 8.134], [9.309, 6.097, 6.936], [1.32, 4.409, 7.547], [9.518, 4.223, 13.669], [6.595, 10.177, 22.919], [4.845, 8.801, 21.023], [1.342, 2.442, 24.684], [4.846, 3.813, 23.209], [8.191, 6.234, 20.478], [7.14, 10.01, 15.134], [3.097, 6.396, 24.312], [1.312, 8.759, 21.041], [1.345, 3.812, 23.211], [4.799, 10.06, 19.323], [8.344, 9.063, 23.212], [4.814, 3.52, 21.018], [4.848, 5.251, 24.735], [6.629, 2.293, 20.521], [-0.447, 7.263, 20.646], [6.594, 7.651, 22.728], [-0.403, 6.398, 24.312], [-0.408, 7.65, 22.727], [8.345, 7.693, 24.685], [4.966, 1.035, 20.723], [1.405, 10.093, 19.483], [4.847, 10.501, 24.734], [1.35, 4.758, 19.366], [-0.066, 2.05, 16.171], [1.292, 6.223, 20.913], [-0.424, 8.601, 19.094], [1.342, 7.691, 24.687], [1.369, 1.04, 20.915], [1.344, 9.062, 23.213], [6.597, 6.398, 24.311], [3.09, 7.65, 22.728], [6.749, 0.836, 18.844], [-0.405, 1.149, 24.309], [-0.405, 10.176, 22.921], [-0.428, 2.137, 20.638], [6.687, 8.742, 19.217], [3.556, 3.438, 14.83], [2.999, 5.944, 19.142], [-0.409, 2.4, 22.725], [3.094, 3.389, 19.014], [2.352, 7.225, 14.385], [8.528, 4.746, 19.038], [6.468, 7.341, 20.691], [8.345, 10.501, 24.735], [3.089, 2.4, 22.726], [4.732, 4.821, 19.332], [-0.403, 4.927, 22.922], [1.346, 10.5, 24.736], [1.387, 3.55, 21.032], [4.842, 2.443, 24.68], [4.81, 6.179, 20.985], [3.06, 7.352, 20.611], [1.348, 5.25, 24.737], [3.096, 1.149, 24.31], [8.342, 2.443, 24.681], [3.096, 4.926, 22.922], [4.843, 7.692, 24.683], [8.346, 3.814, 23.209], [8.395, 3.559, 20.993], [6.596, 1.149, 24.308], [3.094, 10.176, 22.922], [3.126, 8.723, 19.091], [4.418, 4.686, 17.256], [4.845, 9.064, 23.211], [3.138, 2.117, 20.615], [6.591, 2.402, 22.725], [2.408, 1.545, 16.602], [8.329, 10.104, 19.498], [8.346, 5.251, 24.735], [8.4, 8.776, 21.086], [6.596, 4.928, 22.919], [7.107, 7.195, 15.615], [7.057, 3.254, 14.796], [6.225, 0.925, 16.483], [6.367, 7.749, 17.417], [5.508, 9.666, 17.286], [1.113, 0.585, 15.827], [-0.363, 3.441, 19.096], [8.477, 7.805, 13.358], [8.266, 8.883, 17.264], [8.32, 8.657, 15.023], [1.496, 4.094, 17.056], [5.691, 6.626, 18.788], [7.817, 6.226, 17.669], [6.622, 3.853, 19.131], [2.92, 7.881, 16.055], [-0.254, 8.281, 17.175], [4.662, 7.401, 16.499], [3.09, 0.681, 19.133], [4.834, 2.0, 17.211], [2.726, 9.606, 15.701], [8.244, 1.033, 20.913], [1.441, 7.353, 17.096], [3.437, 3.276, 16.724], [0.854, 9.925, 17.428], [9.493, 6.989, 15.92], [6.892, 4.599, 16.058], [7.661, 2.064, 16.436], [-0.441, 0.629, 19.243], [-0.263, 6.0, 18.974]]}, "run_times": ["melt and quench of 2 cells with the learned potential PET-MAD, 64 runs (172 atoms): 2,566 to 5,999 s each on 4 vCPUs (AMD EPYC, Intel Xeon).", "r²SCAN relaxation, 128 runs (172 atoms): 135 to 1,030 s each on 16 vCPUs (AMD EPYC, Intel Xeon).", "HSE06 single point, 4 runs (172 atoms): 442 to 1,088 s each on 16 vCPUs (AMD EPYC, Intel Xeon)."]}